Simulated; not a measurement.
{"formula": "CrTaF6", "space_group": "Fm-3m", "property": "lattice thermal conductivity", "of": {"temperature_K": 300}, "method": {"name": "harmonic phonons by finite displacements in r²SCAN+U", "program": "Our DFT code for the forces and phonopy 4.13 for the interpolation, with our own scripts for the force constants and sums", "known_error": "In our tests of r²SCAN, 11 of 136 crystals with a measured structure had an imaginary mode, and in 7 crystals whose lowest mode was at 20i to 73i cm⁻¹, VASP's lay within 9 cm⁻¹ of it."}, "notes": ["Its magnetic state has less symmetry than its space group, as has any distortion that comes with it, which can split modes, and where it makes two kinds of one named point, the softer is listed.", "The values leave out spin–orbit coupling.", "The remaining notes are on the crystal's structure and ground state.", "The ground state's two gaps alone don't show whether spin–orbit coupling has inverted the bands.", "In our tests on five chlorides and bromides, the gap in r²SCAN with a U was up to 1.5 eV too narrow. We have tested no fluoride, whose gap may be several eV too narrow.", "r²SCAN+U can choose the wrong magnetic order, or give one to a crystal that really has none."], "caution": "Some of these results are doubtful; see the notes after them.", "values": {"conductivity_W_per_m_K": null}, "structure": {"cell": {"a": 8.435}, "sites": [["Cr", "4a", 0, 0, 0], ["Ta", "4b", 0.5, 0.5, 0.5], ["F", "24e", 0.2722, 0, 0]], "relaxed_in": "r²SCAN+U (U = 1 eV on Cr)", "starting_structure": "a calculated one from the Alexandria database"}, "ground_state": {"method": "r²SCAN+U", "program": "our DFT code", "energy_above_hull_meV_per_atom": 164, "magnetic_order": "antiferromagnetic"}, "notes_on_the_results": {"notes": ["No conductivity was calculated, since the Boltzmann equation needs every phonon to be real.", "With so small a gap the electrons are smeared by 0.15 eV, as a metal's are, which can put some of them across it.", "There are imaginary modes at 4 of the 4 wavevectors that were calculated. The lowest calculated mode is 98i cm⁻¹ at X. It has 74% of its kinetic energy on F and 24% on Cr, and moves the atoms mostly across the wavevector. F moves furthest. So the crystal would distort at 0 K, unless zero-point motion prevents it. Heat can make such a structure stable, which harmonic phonons can't show.", "The remaining notes are on the crystal's structure and ground state.", "Another structure of this formula, one built by analogy in space group I4/mmm, lies 50 meV per atom below the crystal.", "The lowest calculated mixture of competing phases rests on the fitted energy of Cr, with which that metal's compounds are usually off by 0.1 eV for each of its atoms, and seldom by over 0.3. Alloys and other metal-rich compounds of Cr are left out in r²SCAN+U, and one of them might lower the mixture."]}, "run_times": {"this_property": ["Our DFT code, r²SCAN+U single point, 25 runs (spin-polarised): from 17 s (16 atoms, 288 k-points) to 3.1 min (32 atoms, 144 k-points) on 16 vCPUs, summing to 37 min.", "phonopy, phonon spectrum and thermal properties from given force constants (8 atoms): 2 s on 4 vCPUs (Intel Xeon).", "phonopy, phonon density of states from given force constants (8 atoms): 1 s on 4 vCPUs (Intel Xeon).", "Together these used 9.8 vCPU-hours."]}}